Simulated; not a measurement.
{"formula": "Fr2PtCl6", "space_group": "Fm-3m", "property": "spin–orbit splittings at the band edges", "method": {"name": "r²SCAN with spin–orbit coupling", "program": "dft", "known_error": "In our tests on 11 semiconductors with no atom heavier than tellurium, r²SCAN's split-off energies were typically 5% under the measured ones (in Carrier and Wei, arXiv:cond-mat/0403409), while its gaps are usually too narrow, and its spin splittings have had only one test against measurement (Sakano et al., arXiv:1205.3005)."}, "notes": ["The bands, and so the gap, were made self-consistent with spin–orbit coupling, with no atom moved.", "The crystal has an inversion, which with time reversal keeps every level twofold, so no band's spins are split.", "The remaining notes are on the crystal's structure and ground state.", "Nearly all the compounds of Fr from which the hull is built are copies of like elements' compounds, so a missing competing phase is likelier than usual.", "In our tests on compounds of Rh, Ir, Pd, Pt or Au with oxygen or a halogen, the gap in r²SCAN+rVV10 was typically 30 to 50% narrower than HSE06's, which may itself be too wide.", "With spin–orbit coupling a gap in r²SCAN+rVV10 is usually too narrow, so it needn't be nearer the real one than the gap without."], "values": {"r²SCAN_gap_without_the_coupling_eV": 2.26, "r²SCAN_gap_with_the_coupling_eV": 2.08, "valence_top_at": "X", "conduction_bottom_at": "X", "valence_spin_splitting_meV": 0, "valence_spin_splitting_coefficient_α_eV_Å": 0, "conduction_spin_splitting_meV": 0, "conduction_spin_splitting_coefficient_α_eV_Å": 0}, "structure": {"cell": {"a": 10.314}, "sites": [["Fr", "8c", 0.25, 0.25, 0.25], ["Pt", "4a", 0, 0, 0], ["Cl", "24e", 0.2268, 0, 0]], "relaxed_in": "r²SCAN+rVV10", "starting_structure": "a guess, made by putting other elements into another crystal's structure, with its cell estimated from like compounds, by learned potentials and a fit to DFT's volumes"}, "ground_state": {"method": "r²SCAN+rVV10", "program": "dft", "energy_above_hull_meV_per_atom": 0, "magnetic_order": "none"}, "notes_on_the_results": {"notes": ["Without the coupling, neither edge is a threefold level that lies clear of the other bands, so no split-off energy is given."]}, "run_times": {"this_property": ["r²SCAN single point, 2 runs (9 atoms): 10 s (4×4×4 k-mesh) and 11 s (5×5×5 k-mesh) on 4 vCPUs (Intel Xeon).", "r²SCAN single point with band energies, 2 runs (9 atoms, 4×4×4 k-mesh): 10 s (bands at 3 k-points) and 13 s (bands at 21 k-points) on 4 vCPUs (Intel Xeon).", "r²SCAN+SOC single point with band energies (9 atoms, 4×4×4 k-mesh, with a search for the band edges over many further k-points): 22 s on 16 vCPUs (AMD EPYC).", "Together these used 8.8 vCPU-minutes."]}}